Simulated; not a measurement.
{"formula": "ZrFe4In", "space_group": "F-43m", "property": "Bader charges", "method": {"name": "r²SCAN, with Bader's analysis of the density", "program": "our DFT code", "known_error": "In our tests on over 100 crystals, our DFT code's and VASP's mean charges of an element differed by 0.01 e in the median, and by about 0.3 e at most, in perchlorates, where our DFT code's match a calculation with all the electrons."}, "notes": ["A Bader charge is not an oxidation state: in a salt it's usually smaller, and in an alloy it also counts how the atoms share the space.", "Our own script averages the atoms' charges, and gives any maximum of the density on a bond between two like atoms of a non-metal or metalloid to those atoms.", "Electrons between the atoms, as in an electride, count as an atom's unless the density has a maximum there.", "The remaining notes are on the crystal's structure and ground state.", "r²SCAN puts the magnetic metals Cr, Fe and Co too low in energy beside many of their compounds, so one that has been made can seem unstable, most of all where that element is among its competing phases.", "r²SCAN can give a metal moments that are too large, or that the real one lacks, and can choose the wrong order."], "structure": {"cell": {"a": 7.077}, "sites": [["Zr", "4a", 0, 0, 0], ["Fe", "16e", 0.6264, 0.6264, 0.6264], ["In", "4c", 0.25, 0.25, 0.25]], "relaxed_in": "r²SCAN", "starting_structure": "a calculated one from the Alexandria database"}, "values": {"mean_charges_e": {"Zr": 1.4, "Fe": -0.34, "In": -0.02}, "mean_basin_volumes_Å3": {"Zr": 14.3, "Fe": 14.0, "In": 18.5}}, "ground_state": {"method": "r²SCAN", "program": "our DFT code", "energy_above_hull_meV_per_atom": 43, "magnetic_order": "ferrimagnetic"}, "run_times": {"this_property": ["Our DFT code, r²SCAN single point with Bader charges (6 atoms, 1,024 k-points, spin-polarised): 40 s on 4 vCPUs (AMD EPYC)."]}}